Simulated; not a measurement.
{"formula": "Ca2Mg(PO4)2·2H2O", "space_group": "P-1", "property": "band gap under pressure", "method": {"name": "r²SCAN, from cells of slightly less and more volume with the shape and atoms relaxed, at 0 K", "program": "dft", "known_error": "In our tests of r²SCAN on nine mostly stiff crystals without moments, the gap's dE/d ln V was on average 1.0 eV from the measured one and its dE/dP 7 meV per GPa, though a soft crystal's error per GPa can be many times that."}, "notes": ["The remaining notes are on the crystal's structure and ground state.", "The gap in r²SCAN is typically 20 to 30% too narrow, by our tests."], "structure": {"cell": {"a": 5.438, "b": 5.718, "c": 6.779, "alpha": 107.44, "beta": 97.22, "gamma": 108.65}, "sites": [["Ca", "2i", 0.3479, 0.6987, 0.2391], ["Mg", "1a", 0, 0, 0], ["H", "2i", 0.0803, 0.1698, 0.6831], ["H", "2i", 0.1457, 0.1231, 0.3974], ["P", "2i", 0.3359, 0.6658, 0.7559], ["O", "2i", 0.0686, 0.9497, 0.2779], ["O", "2i", 0.1063, 0.666, 0.8719], ["O", "2i", 0.2799, 0.3769, 0.6144], ["O", "2i", 0.3655, 0.8425, 0.6244], ["O", "2i", 0.4038, 0.2543, 0.0713]], "relaxed_in": "r²SCAN", "starting_structure": "a measured one from the Crystallography Open Database"}, "values": {"gap_slope_with_pressure_meV_per_GPa": 82.0, "gap_slope_with_log_volume_eV": -7.18, "least_direct_gap_slope_with_log_volume_eV": -7.07, "hydrostatic_bulk_modulus_GPa": 87.5}, "ground_state": {"method": "r²SCAN", "program": "dft", "energy_above_hull_meV_per_atom": 0, "band_gap_eV": 6.35, "magnetic_order": "none"}, "notes_on_the_results": {"notes": ["With 2% less and more volume (steps of 0.02 in ln V), and the shape and atoms relaxed, the pressure changes by +1.84 and −1.66 GPa, which is a bulk modulus of 87.5 GPa. Each 1% of volume changes a by 0.34%, b by 0.27% and c by 0.40%, and the angles too.", "The r²SCAN gap changes by +144 meV when squeezed and by −143 meV when stretched, so dE/d ln V is −7.18 eV and dE/dP is 82.0 meV per GPa.", "The least direct gap changes by +141 meV when squeezed and by −141 meV when stretched, so its dE/d ln V is −7.07 eV and its dE/dP is 80.7 meV per GPa."]}, "run_times": {"this_property": ["r²SCAN relaxation in a fixed cell, 9 runs (19 atoms, 210 k-points): from 12 s (1 step) to 28 s (6 steps) on 16 vCPUs (AMD EPYC), summing to 3.3 min.", "r²SCAN single point with band energies, 3 runs (19 atoms, 60 k-points, bands at 106 k-points): 9 to 12 s each on 16 vCPUs (AMD EPYC), summing to 30 s.", "Together these used 61 vCPU-minutes."]}}